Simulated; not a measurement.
{"formula": "FeCo6Al5", "space_group": "Cmmm", "property": "surface energy and work function", "of": {"face": "(0 2 1)", "terminations": ["Al, with Co at 0.33 Å, Al at 0.69 Å, Co at 1.03 Å, Al at 1.38 Å, Co at 1.72 Å and Fe at 2.05 Å beneath it as cut", "Co, with Al at 0.36 Å, Co at 0.71 Å, Al at 1.05 Å, Co at 1.39 Å and Fe at 1.73 Å beneath it as cut"]}, "method": {"name": "r²SCAN on a slab", "program": "dft", "known_error": "In our r²SCAN tests on four faces of Fe and Ni, work functions were 0.25 to 1.0 eV too low, and Fe's mean surface energy matched measurement; other magnets' are untested."}, "notes": ["The slab was started in the crystal's magnetic order, and no other was tried at the face.", "The surface stress is rough: in our test on one face of a metal, it went from 0.8 to 1.9 N/m with the mesh and the thickness.", "The moments are sizes, for each element's outermost atoms, however deep those lie. Each is within a sphere whose radius is about 0.4 of its atom's shortest bond, so a change in that bond at the face changes the value by that alone.", "The cut breaks 36.0 Co–Al (2.45 to 2.47 Å), 21.0 Co–Co (2.79 to 2.85 Å), 18.0 Al–Al (2.79 to 2.87 Å), 6.0 Fe–Co (2.44 Å) and 3.0 Fe–Al (2.79 Å) bonds per nm², for the two new faces together.", "The slab's two sides differ, so its energy and stress are their means, and any pair of numbers is in the order of the terminations.", "The slab is bare and stoichiometric. A learned potential (PET-OMat) chose its cut and starting positions, from which r²SCAN relaxed it, with its middle held. A reconstruction may have been missed, and no other thickness was tried.", "The remaining notes are on the crystal's structure and ground state.", "r²SCAN puts the magnetic metals Cr, Fe and Co too low in energy beside many of their compounds, so one that has been made can seem unstable, most of all where that element is among its competing phases.", "r²SCAN can give a metal moments that are too large, or that the real one lacks, and can choose the wrong order."], "values": {"mean_surface_energy_J_per_m2": 2.7, "work_function_eV": [4.35, 4.31], "mean_tensile_surface_stress_averaged_over_directions_N_per_m": 1.6, "outer_atoms_move_out_from_slab_middle_A": [{"Al": -0.13}, {"Co": -0.14}], "moment_within_spheres_of_topmost_atoms_μB": [{"Co": 1.56, "Fe": 2.97}, {"Co": 1.73, "Fe": 2.97}], "their_moment_within_spheres_in_the_crystal_μB": [{"Co": 0.75, "Fe": 3.03}, {"Co": 0.75, "Fe": 3.03}]}, "structure": {"cell": {"a": 4.038, "b": 12.132, "c": 5.589}, "sites": [["Fe", "2a", 0, 0, 0], ["Co", "4l", 0, 0.5, 0.2484], ["Co", "8n", 0, 0.1655, 0.2493], ["Al", "2d", 0, 0, 0.5], ["Al", "4i", 0, 0.3335, 0], ["Al", "4j", 0, 0.3322, 0.5]], "relaxed_in": "r²SCAN", "starting_structure": "a calculated one from the Alexandria database", "slab": {"atoms": 72, "thickness_A": 12.3, "surface_cell": {"a": 4.04, "b": 16.5, "gamma": 90.0}}}, "ground_state": {"method": "r²SCAN", "program": "dft", "energy_above_hull_meV_per_atom": 31, "magnetic_order": "antiferromagnetic"}, "notes_on_the_results": {"notes": ["Another cut of this face gives 2.69 J/m²."]}, "run_times": {"this_property": ["The learned potential PET-OMat, first guess at the structure, which DFT may not use (24 atoms): 13 s on 4 vCPUs (AMD EPYC).", "The learned potential PET-OMat, screening and relaxations of candidate slabs, 4 runs: from 43 s (at most 96 atoms, 1 face) to 2.1 min (at most 96 atoms, 7 faces) on 16 vCPUs (AMD EPYC), summing to 5.0 min.", "r²SCAN relaxation in a fixed cell, 5 runs (spin-polarised, cell with vacuum): from 7.3 min (48 atoms, 36 k-points, 4 steps) to 56 min (72 atoms, 27 k-points, 7 steps) on 16 vCPUs, summing to 2.0 h.", "r²SCAN single point, 7 runs (spin-polarised): from 2.8 min (24 atoms, 1,176 k-points) to 16 min (48 atoms, 70 k-points, cell with vacuum) on 16 vCPUs, summing to 48 min.", "r²SCAN single point, 2 runs (72 atoms, 56 k-points, spin-polarised, cell with vacuum): 11 to 16 min each on 32 vCPUs (AMD EPYC).", "Together these used 61 vCPU-hours.", "These runs were for 5 cuts of its faces together."]}}